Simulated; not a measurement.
{"formula": "RbIrF5", "space_group": "C2/c", "property": "Bader charges", "method": {"name": "r²SCAN, with Bader's analysis of the density", "program": "our DFT code", "known_error": "In our tests on over 100 crystals, our DFT code's and VASP's mean charges of an element differed by 0.01 e in the median, and by about 0.3 e at most, in perchlorates, where our DFT code's match a calculation with all the electrons."}, "notes": ["A Bader charge is not an oxidation state: in a salt it's usually smaller, and in an alloy it also counts how the atoms share the space.", "Our own script averages the atoms' charges, and gives any maximum of the density on a bond between two like atoms of a non-metal or metalloid to those atoms.", "The values leave out spin–orbit coupling.", "The remaining notes are on the crystal's structure and ground state.", "With spin–orbit coupling a gap in r²SCAN is usually too narrow, so it needn't be nearer the real one than the gap without.", "The magnetic orders were compared without spin–orbit coupling, which is strong on Ir, and can change which is lowest.", "r²SCAN can choose the wrong magnetic order, or give one to a crystal that really has none."], "caution": "The crystal's structure or ground state is in some doubt; see the notes after the results.", "structure": {"cell": {"a": 7.877, "b": 7.886, "c": 7.488, "beta": 93.87}, "sites": [["Rb", "4e", 0, 0.4656, 0.25], ["Ir", "4a", 0, 0, 0], ["F", "4e", 0, 0.0933, 0.25], ["F", "8f", 0.0652, 0.2265, 0.5675], ["F", "8f", 0.2356, 0.0583, 0.9906]], "relaxed_in": "r²SCAN", "starting_structure": "a calculated one from the Alexandria database"}, "values": {"mean_charges_e": {"Rb": 0.94, "Ir": 2.17, "F": -0.62}, "mean_basin_volumes_Å3": {"Rb": 25.3, "Ir": 12.5, "F": 15.2}}, "ground_state": {"method": "r²SCAN", "program": "our DFT code", "energy_above_hull_meV_per_atom": 13, "magnetic_order": "antiferromagnetic"}, "notes_on_the_results": {"notes": ["The remaining notes are on the crystal's structure and ground state.", "The crystal lies 13 meV per atom above another structure of this formula, one built by analogy in space group P2_12_12_1.", "Without a U, the gap in r²SCAN of a compound with moments on an open d shell can be several times too narrow."]}, "run_times": {"this_property": ["Our DFT code, r²SCAN single point with Bader charges (28 atoms, 96 k-points, spin-polarised): 76 s on 16 vCPUs (Intel Xeon)."]}}